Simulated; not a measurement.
{"formula": "Zr3Au", "space_group": "Pm-3n", "property": "relaxed structure and ground state", "method": {"name": "r²SCAN+D3", "program": "dft", "in_general": "The crystal is relaxed with density functional theory in a plane-wave PAW code, using r²SCAN+D3, with spin. That is r²SCAN, a meta-GGA functional, with the D3(BJ) correction for dispersion forces. DFT starts from a learned potential's guess (PET-MAD or PET-OMat) where that lies near the starting structure, and from the starting structure too where the guess goes far. A few collinear magnetic orders are tried wherever a moment survives, and the relaxation keeps the starting symmetry unless such an order lowers it. All this is at 0 K, for perfectly ordered crystals, without zero-point energy, spin–orbit coupling or a Hubbard U. D3 adds an attraction between pairs of atoms, whose strength goes by their elements and their numbers of neighbours. It is used with Becke–Johnson damping and without its three-body term. D4 has one, but its pair terms differ too, since they depend on charges and have other fitted numbers. In the binding between layers, chains or molecules, that difference outweighed the triples in about half of 38 crystals that we compared. For some elements the pairs' strength can change abruptly with the number of neighbours, which put steps of up to 75 meV per atom in the energies of their measured crystals as we scaled the cells. Such steps turned up with Cr, Mn, Fe, Co, Ni, Ge, Mo, Tc, Ru, Pd, In, Sn, W, Re, Tl and Pb, though seldom with some of them."}, "structure": {"cell": {"a": 5.477}, "sites": [["Zr", "6c", 0.25, 0, 0.5], ["Au", "2a", 0, 0, 0]], "relaxed_in": "r²SCAN+D3", "starting_structure": "a measured one from the Crystallography Open Database", "before_relaxation": {"space_group": "Pm-3n", "cell": {"a": 5.486}, "sites": [["Zr", "6c", 0.25, 0, 0.5], ["Au", "2a", 0, 0, 0]]}}, "values": {"volume_Å3_per_atom": 20.54, "density_g_per_cm3": 9.51, "formation_energy_eV_per_atom": -0.383, "band_gap_eV": 0.0, "magnetic_order": "none"}, "measured": ["Measured at an unlisted temperature: a = 5.486 Å (Zeitschrift für Metallkunde 53, 433, 1962; COD 1510331). The relaxed volume is 0.5% smaller."], "notes_on_the_results": {"notes": ["Relaxed Zr₃Au: space group Pm-3n, 8 atoms in the primitive cell, 20.54 Å³ per atom, 9.51 g/cm³", "Neighbours: Zr has 10 Zr (2 at 2.74 and 8 at 3.35 Å) and 4 Au at 3.06 Å. Au has 12 Zr at 3.06 Å [icosahedron].", "Formation energy: −0.383 eV per atom, from ω-Zr (space group P6/mmm; r²SCAN+D3 puts this form 16 meV per atom lower than hcp Zr) and fcc Au (space group Fm-3m).", "Magnetism: no moments. No lower state came from starting with parallel or opposed spins.", "Band gap (r²SCAN+D3): none, so it is a metal. The density of states at the Fermi level, averaged over about 0.1 eV, is 0.92 per eV per atom."]}, "run_times": {"this_calculation": ["r²SCAN+D3 single point, 14 runs: from 6 s (8 atoms, 256 k-points, spin-polarised, light settings) to 75 s (16 atoms, 128 k-points, spin-polarised, light settings) on 4 vCPUs, summing to 5.7 min.", "r²SCAN+D3 single point, 2 runs (16 atoms, 128 k-points, spin-polarised, light settings): 9 to 17 s each on 16 vCPUs.", "r²SCAN+D3 relaxation (8 atoms, 256 k-points, 5 steps): 11 s on 4 vCPUs (Intel Xeon).", "r²SCAN+D3 single point with band energies (8 atoms, 7×7×7 k-mesh, bands at 68 k-points): 25 s on 4 vCPUs (Intel Xeon).", "s-dftd3, D3 dispersion energies at several volumes (8 atoms): 1 s on 4 vCPUs (AMD EPYC).", "Together these used 32 vCPU-minutes."]}}